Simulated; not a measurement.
{"formula": "SrAu2P4", "space_group": "Fddd", "property": "electric field gradients and quadrupole couplings", "method": {"name": "r²SCAN", "program": "dft", "known_error": "These runs use's own PAW data, which differ from the ground state's."}, "notes": ["The gradients are for atoms at rest. Vzz is the tensor's principal value of largest size. A coupling is the size of eQVzz/h, for the isotope's tabulated quadrupole moment Q (Stone, IAEA, INDC(NDS)-0833, 2021).", "Spin–orbit coupling is left out, which can move the gradients at and beside Au. In our tests it moved some heavy elements' by next to nothing, and Bi's in Bi₂Se₃ by over half."], "caution": "The crystal's structure or ground state is in some doubt; see the notes after the results.", "structure": {"origin_choice": 2, "cell": {"a": 6.182, "b": 9.184, "c": 21.999}, "sites": [["Sr", "8a", 0.125, 0.125, 0.125], ["Au", "16g", 0.125, 0.125, 0.2949], ["P", "32h", 0.0551, 0.014, 0.5476]], "relaxed_in": "r²SCAN", "starting_structure": "a calculated one, made by putting other elements into a structure from the Materials Project or the Crystallography Open Database and relaxing it with the learned potential PET-OMat"}, "values": {"sites": {"Sr": {"Vzz_1e21_V_per_m2": -4.19, "asymmetry": 0.18, "isotope": "87Sr", "quadrupole_coupling_size_MHz": 30.9, "highest_NQR_line_MHz": 5.13}, "Au": {"Vzz_1e21_V_per_m2": -75.8, "asymmetry": 0.1, "Vzz_axis": "towards a neighbouring P", "isotope": "197Au", "quadrupole_coupling_size_MHz": 1003, "highest_NQR_line_MHz": 502}, "P": {"Vzz_1e21_V_per_m2": -7.79, "asymmetry": 0.67}}}, "ground_state": {"method": "r²SCAN", "program": "dft", "energy_above_hull_meV_per_atom": 22, "magnetic_order": "none"}, "notes_on_the_results": {"notes": ["Among the atoms of Au, Vzz lies along 2 different directions.", "By Löwdin's projections in the DFT code, Au's d orbitals hold 9.64 electrons, and dxy + dx²−y² − (dxz + dyz)/2 − dz² is +0.21, with z along the axis of Vzz. These counts move charge from anions to cations, so they compare only between sites with like neighbours, and to about 0.03 electron. A positive imbalance makes Vzz more positive, but uneven p orbitals, which aren't counted, often outweigh it.", "The gradient at Au is less sure than the known error says. Those of linear gold(I) were 11 to 38% too small, and those of square-planar gold(III) up to 1.9 mm/s off, most of all where the measured one is near zero.", "The remaining notes are on the crystal's structure and ground state.", "In r²SCAN, a gap as narrow as this crystal's is often half the real one, or less."]}, "run_times": {"this_property": ["r²SCAN single point with electric field gradients (14 atoms, 135 k-points): 20 s on 4 vCPUs (Intel Xeon).", "r²SCAN single point (14 atoms, 135 k-points): 26 s on 4 vCPUs (AMD EPYC).", "Together these used 3.1 vCPU-minutes."]}}